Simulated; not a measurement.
{"formula": "Hg4CdF10", "space_group": "I4/m", "property": "band gap", "method": {"name": "HSE06, without phonons or spin–orbit coupling, but for the values that name the coupling", "program": "dft", "known_error": "In our tests on 31 oxides and halides of Zn, Cd, Ga, In, Ge, Sn or Sb, HSE06's gap was nearly always narrower than the measured one, by 0.55 eV on average."}, "notes": ["The change that spin–orbit coupling makes to the gap is from HSE06 made self-consistent with it."], "structure": {"cell": {"a": 8.721, "c": 5.517}, "sites": [["Hg", "8h", 0.2011, 0.3996, 0], ["Cd", "2a", 0, 0, 0], ["F", "4d", 0, 0.5, 0.25], ["F", "16i", 0.0986, 0.1962, 0.2455]], "relaxed_in": "r²SCAN", "starting_structure": "a calculated one from the Alexandria database"}, "values": {"band_gap_eV": 3.2, "gap_type": "direct", "valence_top_at": "Γ", "conduction_bottom_at": "Γ", "least_direct_gap_eV": 3.2, "band_gap_with_spin_orbit_eV": 2.86, "least_direct_gap_with_spin_orbit_eV": 2.86}, "ground_state": {"method": "r²SCAN", "program": "dft", "energy_above_hull_meV_per_atom": 1, "band_gap_eV": 1.81, "band_gap_with_spin_orbit_eV": 1.46, "magnetic_order": "none"}, "run_times": {"this_property": ["HSE06 single point with band energies (15 atoms, 45 k-points, bands at 4 k-points): 23 s on 16 vCPUs (Intel Xeon).", "HSE06 single point (15 atoms, 3×3×3 k-mesh): 13 s on 16 vCPUs (Intel Xeon).", "HSE06+SOC single point (15 atoms, 3×3×3 k-mesh): 1.7 min on 16 vCPUs (Intel Xeon).", "Together these used 37 vCPU-minutes."]}}